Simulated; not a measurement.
{"formula": "La5Te7", "space_group": "C2/m", "property": "plasma frequency and Fermi velocity", "method": {"name": "r²SCAN+rVV10", "program": "The DFT code and BoltzTraP2 26.3.1", "known_error": "In our tests on 28 metals, its plasma frequencies missed the measured ones by 13% in the median and were mostly too high, most of all in the magnets Fe and FeSn, at 1.7 and 2.6 times the measured."}, "notes": ["BoltzTraP2 interpolated the bands from 389 irreducible k-points. The sums over the Fermi surface are at 300 K, without spin–orbit coupling. The plasma frequency is Drude's, unscreened. All electrons are taken to have one mean free path λ, which isn't calculated. Correlations that make electrons heavier are left out."], "structure": {"cell": {"a": 15.017, "b": 4.448, "c": 13.577, "beta": 104.89}, "sites": [["La", "2a", 0, 0, 0], ["La", "4i", 0.1149, 0, 0.4235], ["La", "4i", 0.3008, 0, 0.1893], ["Te", "2d", 0, 0.5, 0.5], ["Te", "4i", 0.0393, 0, 0.7835], ["Te", "4i", 0.2599, 0, 0.6516], ["Te", "4i", 0.3394, 0, 0.9505]], "relaxed_in": "r²SCAN+rVV10", "starting_structure": "a calculated one from the Alexandria database"}, "values": {"plasma_frequency_eV": 1.6, "rms_fermi_velocity_1e5_m_per_s": 4.55, "resistivity_times_mean_free_path_1e-16_ohm_m2": 88.4, "lowest_plasma_frequency_eV": 0.75, "highest_plasma_frequency_eV": 2.4, "resistivity_times_mean_free_path_along_best_axis_1e-16_ohm_m2": 40.7, "resistivity_times_mean_free_path_along_worst_axis_1e-16_ohm_m2": 351}, "ground_state": {"method": "r²SCAN+rVV10", "program": "dft", "energy_above_hull_meV_per_atom": 42, "magnetic_order": "none"}, "notes_on_the_results": {"notes": ["The plasma frequency is 2.40 eV along b, 1.18 at 12° from a and 0.75 at 12° from the normal to the ab plane, with a root mean square of 1.60. On their own k-mesh, these sums have 0.17 states per eV and atom at the Fermi level.", "The resistivity times λ is 40.7 × 10⁻¹⁶ Ω m² along b, 153 at 9° from a and 351 at 9° from the normal to the ab plane, with a harmonic mean of 88.4."]}, "run_times": {"this_property": ["r²SCAN+rVV10 single point with band energies, 5 runs (12 atoms, 120 k-points): from 18 s (bands at 56 k-points) to 83 s (bands at 320 k-points) on 16 vCPUs (AMD EPYC), summing to 3.8 min.", "BoltzTraP2, band interpolation and Boltzmann transport, 3 runs (12 atoms, 3 bands): from 2 s (56 irreducible k-points) to 2 s (389 irreducible k-points) on 4 vCPUs (Intel Xeon), summing to 6 s.", "Together these used 61 vCPU-minutes."]}}